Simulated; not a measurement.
{"formula": "Na5LiBr6", "space_group": "C2/m", "property": "band gap", "method": {"name": "HSE06, without phonons or spin–orbit coupling, but for the values that name the coupling", "program": "dft"}, "notes": ["The change that spin–orbit coupling makes to the gap is from HSE06 made self-consistent with it."], "values": {"band_gap_eV": 5.57, "gap_type": "direct", "valence_top_at": "Γ", "conduction_bottom_at": "Γ", "least_direct_gap_eV": 5.57, "band_gap_with_spin_orbit_eV": 5.38, "least_direct_gap_with_spin_orbit_eV": 5.38}, "structure": {"cell": {"a": 7.138, "b": 12.368, "c": 7.134, "beta": 109.47}, "sites": [["Na", "2a", 0, 0, 0], ["Na", "4g", 0, 0.3315, 0], ["Na", "4h", 0, 0.1664, 0.5], ["Li", "2d", 0, 0.5, 0.5], ["Br", "4i", 0.2593, 0, 0.7415], ["Br", "8j", 0.2429, 0.3385, 0.7444]], "relaxed_in": "r²SCAN+rVV10", "starting_structure": "a calculated one from the Alexandria database"}, "ground_state": {"method": "r²SCAN+rVV10", "program": "dft", "energy_above_hull_meV_per_atom": 7, "band_gap_eV": 5.07, "magnetic_order": "none"}, "notes_on_the_results": {"on_the_method": {"known_error": "In our tests on ten ionic halides to which it gave 4 to 6 eV, HSE06 was 1.1 to 2.6 eV narrower than the measured band gap."}}, "run_times": {"this_property": ["HSE06 single point with band energies, 2 runs (12 atoms): 12 s (18 k-points, bands at 4 k-points) and 17 s (3×3×3 k-mesh, bands at 5 k-points) on 16 vCPUs (Intel Xeon).", "r²SCAN+SOC single point with band energies (12 atoms, 3×3×3 k-mesh, with a search for the band edges over many further k-points): 11 s on 16 vCPUs (Intel Xeon).", "HSE06+SOC single point (12 atoms, 18 k-points): 34 s on 16 vCPUs (Intel Xeon).", "r²SCAN single point, 2 runs (12 atoms): 8 s (36 k-points) and 17 s (135 k-points) on 4 vCPUs (Intel Xeon).", "r²SCAN single point with band energies (12 atoms, 36 k-points, bands at 78 k-points): 8 s on 16 vCPUs (Intel Xeon).", "r²SCAN single point with band energies (12 atoms, 36 k-points, bands at 11 k-points): 9 s on 4 vCPUs (Intel Xeon).", "Together these used 24 vCPU-minutes."]}}